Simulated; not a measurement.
{"formula": "RbAcCr2O8", "space_group": "P-3m1", "property": "orbital make-up of the electronic states", "method": {"name": "r²SCAN, with Löwdin's projections of the states", "program": "our DFT code", "known_error": "In our tests on 61 crystals, our DFT code and VASP agreed within 0.05 eV on a centre and 1 point on a share nine times in ten, but another choice of orbitals often changes a share by 10 to 60% of itself, and typically moves a centre by 0.1 eV, or by 0.3 for an early metal's d and 0.7 for a metal's p."}, "notes": ["Our DFT code projects the states on free atoms' orbitals, made orthogonal by Löwdin's method, and our own script averages over energy, so counts and shares are approximate.", "A shell's centre is the mean energy of the middle 80% of its filled states, over all its element's atoms, and its marks are the means around their 10% and 90% points. Its count includes its share of the bonds, so a formally empty shell has one too.", "What a shell has below the lowest energy that is counted, as in the 2s bands of N, O and F, is left out, so its count can be short.", "Energies are from the valence-band top, and states are counted down to −12 eV, or −17 for Rb 4p. A shell may have gaps between its marks, so its centre is a mean and needn't be a level. Weight in a distant band can pull a mark far out, and the centre too.", "The shares of the highest filled and the lowest empty state are means over any states that are degenerate with them. Those within 0.3 eV can differ, since a flatter band nearby can outweigh that state.", "The rest of the states lies in shells that aren't named, such as most elements' outer s, or in no orbital, as between the atoms. Most metals' empty p shells aren't projected on, so their neighbours' counts and shares take in part of that weight.", "The d shell of Ac is wide enough to take in part of the neighbours' states, so its weight in the filled states can be too high.", "The f shell of Ac is empty in the free atom, so its count is mixed in from other states, and its weight in the filled states depends much on the projection.", "These states are calculated without spin–orbit coupling, which would split Rb 4p.", "The remaining notes are on the crystal's structure and ground state.", "In a chromate or an alkali metal's vanadate, the gap in r²SCAN can be too wide, as four were by 15 to 23% in our tests."], "structure": {"cell": {"a": 5.917, "c": 8.115}, "sites": [["Rb", "1a", 0, 0, 0], ["Cr", "2d", "1/3", "2/3", 0.2297], ["Ac", "1b", 0, 0, 0.5], ["O", "2d", "1/3", "2/3", 0.0334], ["O", "6i", 0.1811, 0.8189, 0.2982]], "relaxed_in": "r²SCAN", "starting_structure": "a calculated one from the Alexandria database"}, "values": {"filled_shells": {"Rb 4p": {"electrons_per_atom": 6.0, "centre_eV": -8.02, "lower_mark_eV": -8.1, "upper_mark_eV": -8.0}, "Cr 3d": {"electrons_per_atom": 3.9, "centre_eV": -3.28, "lower_mark_eV": -3.8, "upper_mark_eV": -2.9}, "Ac 6d": {"electrons_per_atom": 0.9, "centre_eV": -2.45, "lower_mark_eV": -3.8, "upper_mark_eV": -0.4}, "Ac 5f": {"electrons_per_atom": 0.4, "centre_eV": -1.76, "lower_mark_eV": -3.8, "upper_mark_eV": -0.3}, "O 2p": {"electrons_per_atom": 4.7, "centre_eV": -1.7, "lower_mark_eV": -3.5, "upper_mark_eV": -0.2}}, "shares_within_0.3_eV_of_the_valence_band_top_percent": {"O 2p": 97, "Ac 5f": 1, "Ac 6d": 1, "the rest": 1}, "shares_within_0.3_eV_of_the_conduction_band_bottom_percent": {"Cr 3d": 53, "O 2p": 35, "Ac 6d": 5, "Ac 5f": 1, "the rest": 5}, "shares_of_the_highest_filled_state_percent": {"O 2p": 98, "the rest": 1}, "shares_of_the_lowest_empty_state_percent": {"Cr 3d": 54, "O 2p": 31, "Ac 6d": 11, "the rest": 4}}, "ground_state": {"method": "r²SCAN", "program": "our DFT code", "energy_above_hull_meV_per_atom": 20, "magnetic_order": "none"}, "notes_on_the_results": {"notes": ["The highest energy at which Rb 4p holds most of the states is −7.98 eV, and the next band begins 4.05 eV above that."]}, "run_times": {"this_property": ["Our DFT code, r²SCAN single point with density of states (12 atoms, 75 k-points, 847-point k-mesh for the density of states): 8 s on 16 vCPUs (AMD EPYC)."]}}